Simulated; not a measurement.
{"formula": "InOF", "space_group": "P4_12_12", "property": "orbital make-up of the electronic states", "method": {"name": "r²SCAN, with Löwdin's projections of the states", "program": "our DFT code", "known_error": "In our tests on 61 crystals, our DFT code and VASP agreed within 0.05 eV on a centre and 1 point on a share nine times in ten, but another choice of orbitals often changes a share by 10 to 60% of itself, and typically moves a centre by 0.1 eV, or by 0.3 for an early metal's d and 0.7 for a metal's p."}, "notes": ["Our DFT code projects the states on free atoms' orbitals, made orthogonal by Löwdin's method, and our own script averages over energy, so counts and shares are approximate.", "A shell's centre is the mean energy of the middle 80% of its filled states, over all its element's atoms, and its marks are the means around their 10% and 90% points. Its count includes its share of the bonds, so a formally empty shell has one too.", "What a shell has below the lowest energy that is counted, as in the 2s bands of N, O and F, is left out, so its count can be short.", "Energies are from the valence-band top, and states are counted down to −12 eV, or −17 for In 5s. A shell may have gaps between its marks, so its centre is a mean and needn't be a level. Weight in a distant band can pull a mark far out, and the centre too.", "The shares of the highest filled and the lowest empty state are means over any states that are degenerate with them. Those within 0.3 eV can differ, since a flatter band nearby can outweigh that state.", "The rest of the states lies in shells that aren't named, such as most elements' outer s, or in no orbital, as between the atoms.", "These states are calculated without spin–orbit coupling, which would split In 5p.", "The remaining notes are on the crystal's structure and ground state.", "The gap of an oxide of Zn, Cd, In or tetravalent Sn in r²SCAN is often half the real one."], "caution": "The crystal's structure or ground state is in some doubt; see the notes after the results.", "structure": {"cell": {"a": 4.989, "c": 6.591}, "sites": [["In", "4a", 0.0321, 0.0321, 0], ["O", "4a", 0.3275, 0.3275, 0], ["F", "4a", 0.7112, 0.7112, 0]], "relaxed_in": "r²SCAN", "starting_structure": "a calculated one from the Open Quantum Materials Database"}, "values": {"filled_shells": {"In 5s": {"electrons_per_atom": 0.5, "centre_eV": -4.83, "lower_mark_eV": -6.6, "upper_mark_eV": -2.1}, "In 5p": {"electrons_per_atom": 0.6, "centre_eV": -3.3, "lower_mark_eV": -5.4, "upper_mark_eV": -1.1}, "O 2p": {"electrons_per_atom": 5.0, "centre_eV": -1.51, "lower_mark_eV": -4.0, "upper_mark_eV": -0.3}, "F 2p": {"electrons_per_atom": 5.5, "centre_eV": -3.99, "lower_mark_eV": -5.6, "upper_mark_eV": -2.4}}, "shares_within_0.3_eV_of_the_valence_band_top_percent": {"O 2p": 94, "F 2p": 3, "In 5p": 1, "the rest": 2}, "shares_within_0.3_eV_of_the_conduction_band_bottom_percent": {"In 5s": 68, "O 2p": 5, "In 5p": 3, "F 2p": 1, "the rest": 23}, "shares_of_the_highest_filled_state_percent": {"O 2p": 96, "F 2p": 2, "In 5p": 1, "the rest": 1}, "shares_of_the_lowest_empty_state_percent": {"In 5s": 74, "O 2p": 2, "the rest": 24}}, "ground_state": {"method": "r²SCAN", "program": "our DFT code", "energy_above_hull_meV_per_atom": 54, "magnetic_order": "none"}, "notes_on_the_results": {"notes": ["The remaining notes are on the crystal's structure and ground state.", "The crystal lies 54 meV per atom above another structure of this formula, one from the Materials Project in space group Fddd."]}, "run_times": {"this_property": ["Our DFT code, r²SCAN single point with density of states (12 atoms, 100 k-points, 1,089-point k-mesh for the density of states): 15 s on 16 vCPUs (AMD EPYC)."]}}